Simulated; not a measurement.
{"formula": "LiZnInF6", "space_group": "P4_2nm", "property": "orbital make-up of the electronic states", "method": {"name": "r²SCAN, with Löwdin's projections of the states", "program": "our DFT code", "known_error": "In our tests on 61 crystals, our DFT code and VASP agreed within 0.05 eV on a centre and 1 point on a share nine times in ten, but another choice of orbitals often changes a share by 10 to 60% of itself, and typically moves a centre by 0.1 eV, or by 0.3 for an early metal's d and 0.7 for a metal's p."}, "notes": ["Our DFT code projects the states on free atoms' orbitals, made orthogonal by Löwdin's method, and our own script averages over energy, so counts and shares are approximate.", "A shell's centre is the mean energy of the middle 80% of its filled states, over all its element's atoms, and its marks are the means around their 10% and 90% points. Its count includes its share of the bonds, so a formally empty shell has one too.", "What a shell has below the lowest energy that is counted, as in the 2s bands of N, O and F, is left out, so its count can be short.", "In our tests against measurement (in arXiv:1505.05245 and arXiv:2007.11150), r²SCAN put the d states of Zn and Cd 1.6 to 3.2 eV too high.", "Energies are from the valence-band top, and states are counted down to −12 eV, or −17 for Zn 3d and In 5s. A shell may have gaps between its marks, so its centre is a mean and needn't be a level. Weight in a distant band can pull a mark far out, and the centre too.", "The shares of the highest filled and the lowest empty state are means over any states that are degenerate with them. Those within 0.3 eV can differ, since a flatter band nearby can outweigh that state.", "These states are calculated without spin–orbit coupling, which would split In 5p.", "The remaining notes are on the crystal's structure and ground state.", "The gap of a halide in r²SCAN is typically 25 to 35% too narrow, by our tests."], "caution": "Some of these results are doubtful; see the notes after them.", "values": {"filled_shells": {"Zn 3d": {"electrons_per_atom": 10.0, "centre_eV": -2.44, "lower_mark_eV": -4.0, "upper_mark_eV": -0.3}, "In 5s": {"electrons_per_atom": 0.4, "centre_eV": -4.76, "lower_mark_eV": -5.2, "upper_mark_eV": -2.8}, "In 5p": {"electrons_per_atom": 0.5, "centre_eV": -3.15, "lower_mark_eV": -4.3, "upper_mark_eV": -1.6}, "F 2p": {"electrons_per_atom": 5.7, "centre_eV": -2.18, "lower_mark_eV": -4.2, "upper_mark_eV": -0.8}}, "shares_within_0.3_eV_of_the_valence_band_top_percent": {"F 2p": 59, "Zn 3d": 39, "the rest": 1}, "shares_within_0.3_eV_of_the_conduction_band_bottom_percent": {"In 5s": 34, "F 2p": 10, "In 5p": 1, "the rest": 55}, "shares_of_the_highest_filled_state_percent": {"F 2p": 60, "Zn 3d": 38, "the rest": 1}, "shares_of_the_lowest_empty_state_percent": {"In 5s": 33, "F 2p": 8, "the rest": 58}}, "structure": {"cell": {"a": 4.764, "c": 9.446}, "sites": [["Li", "2a", 0, 0, 0], ["Zn", "2a", 0, 0, 0.331], ["In", "2a", 0, 0, 0.6652], ["F", "4c", 0.1918, 0.1918, 0.1654], ["F", "4c", 0.1983, 0.1983, 0.4952], ["F", "4c", 0.2005, 0.2005, 0.8329]], "relaxed_in": "r²SCAN", "starting_structure": "a calculated one from the Alexandria database"}, "ground_state": {"method": "r²SCAN", "program": "our DFT code", "energy_above_hull_meV_per_atom": 6, "magnetic_order": "none"}, "notes_on_the_results": {"notes": ["The rest of the states lies in shells that aren't named, such as most elements' outer s, or in no orbital, as between the atoms. At the conduction-band bottom it is so large that the named shells are a poor description. Most metals' empty p shells aren't projected on, so their neighbours' counts and shares take in part of that weight."]}, "run_times": {"this_property": ["Our DFT code, r²SCAN single point with density of states (18 atoms, 108 k-points, 864-point k-mesh for the density of states): 31 s on 16 vCPUs (Intel Xeon)."]}}